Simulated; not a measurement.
{"formula": "Pd8Sn2Te", "space_group": "I4/mmm", "property": "optical response and colour of a metal", "method": {"name": "r²SCAN", "program": "dft", "known_error": "In our tests on 21 metals, its reflectance near 633 nm missed the measured one by 4 percentage points in the median, but by 19 to 28 in copper, TiN and AuAl₂, and in an earlier test by 38 in VN."}, "notes": ["The spectrum is that of independent particles, without local fields or spin–orbit coupling. The free electrons' damping isn't calculated, but taken as 0.1 eV. The transitions between bands are smeared by 0.1 eV, and their lifetimes, which would smooth peaks and dips, are left out.", "A reflectance is a flat surface's at normal incidence, and the colour is that of its mirror reflection in daylight. They and ε are means over polarisations. The film is free-standing and has that mean ε, and the sunlight is AM1.5G. The sphere is far smaller than the wavelength, and a value for a range is a mean over photon energy.", "The lowest plasmon is taken as the first energy at which ε₁ rises through zero with an ε₂ under 2, or under 5 if that zero is sharp."], "values": {"unscreened_plasma_energy_of_free_electrons_eV": 4.55, "least_unscreened_plasma_energy_over_polarisations_eV": 4.25, "polarisation_of_plasmon_and_onset": "along c", "lowest_plasmon_eV": null, "interband_onset_eV": null, "reflectance_percent": {"450 nm": 54, "550 nm": 59, "633 nm": 64, "650 nm": 64}, "permittivity_at_633_nm": {"ε1": -9.3, "ε2": 18}, "interband_ε2": {"0.5 eV": 79, "0.75 eV": 52, "1 eV": 31, "1.25 eV": 30, "1.5 eV": 26, "2 eV": 17, "3 eV": 8.6, "5 eV": 6.3}, "plasmonic_quality_−ε1/ε2_at_633_nm": 0.53, "colour_CIELAB": {"L*": 82, "a*": 1, "b*": 5, "C*": 5}, "sunlight_absorbed_by_an_opaque_piece_percent": 36, "daylight_through_a_10_nm_film_percent": 28, "width_of_hyperbolic_range_eV": 0.0, "absorption_of_a_small_sphere_in_water_um2_per_um3": {"400 to 700 nm": 21, "700 to 1350 nm": 4.8}, "mean_interband_ε2_from_800_to_2500_nm": 40}, "structure": {"cell": {"a": 4.05, "c": 22.823}, "sites": [["Pd", "4d", 0, 0.5, 0.25], ["Pd", "4e", 0, 0, 0.1622], ["Pd", "8g", 0, 0.5, 0.0777], ["Sn", "4e", 0, 0, 0.3335], ["Te", "2a", 0, 0, 0]], "relaxed_in": "r²SCAN", "starting_structure": "a calculated one from the Alexandria database"}, "ground_state": {"method": "r²SCAN", "program": "dft", "energy_above_hull_meV_per_atom": 26, "magnetic_order": "none"}, "notes_on_the_results": {"notes": ["The free electrons' plasma energy is 4.55 eV (4.3 across c and 5.1 along c). The plasmon is given for light polarised along c, where the crystal conducts best. That polarisation's ε₁ first rises through zero at 4.29 eV, but with an ε₂ of 6.3 that is too damped to count as a plasmon. That polarisation has no plasmon up to 24 eV.", "For light polarised along c, the ε₂ of the transitions between bands is already over 1 at 0.3 eV, the lowest energy that is looked at, so no onset is given.", "At 633 nm, depending on the polarisation, it reflects 63% across c and 66% along c, a contrast of 3 points.", "The absorption of a small sphere of it in water has no strong, clear peak between 0.5 and 5 eV, but rises to 62 μm² per μm³ by 5 eV. The sphere's plasmon needs ε₁ near −3.5 and a small ε₂.", "From 4.55 eV to 7.06 eV, ε₁ is negative for one polarisation and positive for another, and that is the widest of several such stretches. But to count as hyperbolic it has to be larger in size than ε₂ in both, and no such range is 0.05 eV wide. Within that stretch it comes nearest at 5.03 eV, where ε is 0.65 + 6.3i across c and −0.64 + 6.2i along c."]}, "run_times": {"this_property": ["r²SCAN single point with independent-particle optics (11 atoms, 324 k-points, 162-point k-mesh for the optics, 193 bands, k·p interpolation between the k-points): 4.2 min on 4 vCPUs (Intel Xeon)."]}}